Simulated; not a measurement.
{"formula": "AgCoRhF6", "space_group": "P312", "property": "magnetic ground state among collinear orders", "method": {"name": "r²SCAN+U (U = 2.3 eV on Co)", "program": "dft", "known_error": "On oxides and halides with a U in our tests, it told rightly whether a magnet has a net moment or is an antiferromagnet in 158 of 184, missed measured ordered moments by 0.3 μB on average, and gave an order to 10 of 11 that really have none. Its competing phases and elements may have used one too. Put on one zero, their energies agreed within 0.13 meV per atom in nine of ten, but about one magnetic run in fifty ended in another state."}, "notes": ["The moments are spins alone, and a site's is that within a sphere whose radius is about 0.4 of its atom's shortest bond.", "In our tests on five chlorides and bromides, the gap in r²SCAN with a U was up to 1.5 eV too narrow. We have tested no fluoride, whose gap may be several eV too narrow."], "caution": "Some of these results are doubtful; see the notes after them.", "values": {"magnetic_order": "ferromagnetic", "kind_of_order_is_decided_in_this_method": false, "net_moment_μB_per_formula_unit": 3.0, "magnetisation_T": 0.28, "site_moments_μB": {"Co": 2.65}, "list_of_orders": [{"order": "spins opposed in all of the Co–Co pairs at 5.12 Å and 2/3 at 5.35 Å", "energy_meV_per_magnetic_atom": -0.2}, {"order": "spins opposed in none of the Co–Co pairs at 5.12 Å and 2/3 at 5.35 Å", "energy_meV_per_magnetic_atom": -0.1}, {"order": "spins opposed in all of the Co–Co pairs at 5.12 Å and none at 5.35 Å", "energy_meV_per_magnetic_atom": -0.1}, {"order": "spins opposed in half of the Co–Co pairs at 5.12 Å and 2/3 at 5.35 Å", "energy_meV_per_magnetic_atom": -0.1}, {"order": "parallel spins", "energy_meV_per_magnetic_atom": 0}]}, "structure": {"cell": {"a": 5.348, "c": 5.122}, "sites": [["Ag", "1a", 0, 0, 0], ["Co", "1d", "1/3", "2/3", 0.5], ["Rh", "1f", "2/3", "1/3", 0.5], ["F", "6l", 0.3605, 0.0088, 0.7062]], "relaxed_in": "r²SCAN+U (U = 2.3 eV on Co)", "starting_structure": "a calculated one from the Alexandria database"}, "ground_state": {"method": "r²SCAN+U", "program": "dft", "energy_above_hull_meV_per_atom": 24}, "notes_on_the_results": {"notes": ["By their coarse meshes of k-points, the list's energies can be several meV off.", "The lowest orders that were compared lie within 1 meV per magnetic atom of each other, so in this method the crystal would order only below about 10 K, if at all, unless other pairs of spins couple more strongly.", "The magnetic order is undecided, since the lowest states are too close to rank with confidence. One of them has opposed spins and no net moment, and the values are for another.", "No state is clearly lower than this one, of those found from six collinear starts. The list's distances and energies, per Co, are from rougher runs with fewer k-points, on the structure relaxed from parallel spins. With the full k-points, and relaxed only where that promised a gain, the best other state lies 0.2 meV per Co lower. That is so slight that parallel spins are shown by convention. In the rougher runs, an opposed order at −0.1 meV per Co has a gap in r²SCAN+U that is 0.05 eV wider than parallel spins'. The list leaves out the state without moments, which lies at +2843.", "The electrons with a U may settle in several states, and this is the lowest that a search found in this cell."]}}